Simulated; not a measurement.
{"formula": "Ca6Pd2Sn", "space_group": "Immm", "property": "Bader charges", "method": {"name": "r²SCAN, with Bader's analysis of the density", "program": "our DFT code", "known_error": "In our tests on over 100 crystals, our DFT code's and VASP's mean charges of an element differed by 0.01 e in the median, and by about 0.3 e at most, in perchlorates, where our DFT code's match a calculation with all the electrons."}, "notes": ["Sites are numbered by element in the order of the structure's list, and are given only where an element's atoms differ by 0.05 e or more.", "A Bader charge is not an oxidation state: in a salt it's usually smaller, and in an alloy it also counts how the atoms share the space.", "Our own script averages the atoms' charges, and gives any maximum of the density on a bond between two like atoms of a non-metal or metalloid to those atoms.", "Electrons between the atoms, as in an electride, count as an atom's unless the density has a maximum there.", "The values leave out spin–orbit coupling."], "values": {"mean_charges_e": {"Ca": 1.22, "Pd": -2.03, "Sn": -2.42}, "charges_of_unlike_sites_e": {"Ca1": 1.2, "Ca2": 1.2, "Ca3": 1.26, "Pd1": -1.91, "Pd2": -2.15, "Sn1": -2.77, "Sn2": -2.08}, "mean_basin_volumes_Å3": {"Ca": 17.7, "Pd": 40.0, "Sn": 59.6}, "electrons_outside_the_atoms_per_formula_unit": 0.85}, "structure": {"cell": {"a": 9.688, "b": 9.923, "c": 10.842}, "sites": [["Ca", "8l", 0, 0.3012, 0.2401], ["Ca", "8m", 0.1912, 0, 0.167], ["Ca", "8n", 0.2877, 0.3203, 0], ["Pd", "4g", 0, 0.1575, 0], ["Pd", "4i", 0, 0, 0.3726], ["Sn", "2b", 0, 0.5, 0.5], ["Sn", "2d", 0.5, 0, 0.5]], "relaxed_in": "r²SCAN", "starting_structure": "a calculated one from the Alexandria database"}, "ground_state": {"method": "r²SCAN", "program": "our DFT code", "energy_above_hull_meV_per_atom": 44, "magnetic_order": "none"}, "notes_on_the_results": {"notes": ["The density has maxima away from the nuclei, whose 0.85 electrons per formula unit belong to no atom.", "The basins leave out 6% of the cell, where the density is under 0.001 electrons per bohr³ or belongs to no atom."]}, "run_times": {"this_property": ["Our DFT code, r²SCAN single point with Bader charges (18 atoms, 192 k-points): 27 s on 16 vCPUs (AMD EPYC)."]}}